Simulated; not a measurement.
{"formula": "Sr3SbAs2", "space_group": "P-62m", "property": "band gap", "method": {"name": "HSE06, without phonons or spin–orbit coupling, but for the values that name the coupling", "program": "dft", "known_error": "In our tests on 27 semiconductors to which it gave under 1 eV, HSE06 missed the measured gap by 0.2 eV on average."}, "notes": ["The change that spin–orbit coupling makes to the gap is from HSE06 made self-consistent with it.", "The gap with the coupling is the one to compare with measurement.", "In our tests on 16 gaps under 4 eV, HSE06 with the coupling was 0.2 eV narrower than measured on average, and it can be 1 eV narrower in an ionic crystal."], "structure": {"cell": {"a": 8.464, "c": 6.338}, "sites": [["Sr", "3f", 0.33, 0, 0], ["Sr", "3g", 0.6367, 0, 0.5], ["Sb", "2e", 0, 0, 0.2763], ["As", "4h", "1/3", "2/3", 0.2057]], "relaxed_in": "r²SCAN+rVV10", "starting_structure": "a calculated one from the Open Quantum Materials Database"}, "values": {"band_gap_eV": 0.37, "gap_type": "indirect", "valence_top_at": "Γ", "conduction_bottom_at": "A", "least_direct_gap_eV": 1.29, "least_direct_gap_at": "A", "band_gap_with_spin_orbit_eV": 0.21, "least_direct_gap_with_spin_orbit_eV": 1.19}, "ground_state": {"method": "r²SCAN+rVV10", "program": "dft", "energy_above_hull_meV_per_atom": 21, "band_gap_eV": 0.07, "band_gap_with_spin_orbit_eV": 0.0, "magnetic_order": "none"}, "run_times": {"this_property": ["HSE06 single point with band energies, 2 runs (12 atoms): 15 s (12 k-points, bands at 1 k-point) and 62 s (80 k-points, bands at 3 k-points) on 16 vCPUs (AMD EPYC).", "HSE06+SOC single point with band energies (12 atoms, 12 k-points, bands at 1 k-point): 49 s on 32 vCPUs (AMD EPYC).", "Together these used 47 vCPU-minutes."]}}